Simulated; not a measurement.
{"fragment": "PCH3", "formula": "PCH3", "face": "θ-CuAl₂(001)", "about": "Part of a network of reactions for the thermal atomic layer deposition of CuAl2 on itself. The slab was cut from the crystal at rev-vdW-DF2's lattice (a = 6.044, c = 4.870 Å), and is 7.1 Å thick, with its lowest 55% of atoms held and Al outermost. In rev-vdW-DF2 it had the lowest surface energy of 29 endings of 9 low-index faces that aren't polar, each in its smallest cell, at chemical potentials midway between those of the film's equilibria with its two neighbouring solids. In rev-vdW-DF2's tests of this slab with Cl, CO and an adatom, a finer k-mesh than the energies' moved an energy of adsorption by up to 0.07 eV (5.8%), a wider cell (where the site was the same) by 0.02 eV (1.8%), and more held layers by 0.10 eV (8.0%), where the percentages are of those energies' mean size. The film is taken to be this form of the crystal, though it may grow in another, or be amorphous.", "method": "Plane-wave PAW DFT. rev-vdW-DF2 made the structures and vibrations, from starts that learned potentials proposed, and r²SCAN+rVV10, optB88-vdW and RPBE are single points on those structures. optB88-vdW is close kin to rev-vdW-DF2, so their agreement shows little, and RPBE has no dispersion, so it binds large fragments too weakly. A star marks what is adsorbed. Each fragment is alone in its cell on a clean face, where a film that grows is crowded and rough. Energies are electronic, with no zero-point energy unless they say so. The slab is Al64Cu24, with its lowest 48 atoms held, in a cell of 1.46 nm² by 25 Å, with a dipole correction. Its k-mesh is 3×3 for structures and 3×3 for energies, which are extrapolated from a Gaussian smearing of 0.2 eV. Each energy had a search for lower electronic states. rev-vdW-DF2's also tested for a magnet, and the other methods have spin only where it found one. Free molecules and solids were relaxed in rev-vdW-DF2 too, in cells and meshes of their own, and each method has one cutoff for them and the slab. Atoms count as bonded within 1.22 times the sum of their covalent radii plus 0.1 Å, and hollows of different stacking aren't told apart. Wavenumbers are with the slab held still, so by the reduced mass the stretch of a bond to one of its atoms is too low, by up to about half where that atom is much the lighter.", "search": "The learned potential PET-MAD relaxed 40 starts, which were made by docking it at random sites. It then tried 16 changes to the lowest. Another learned potential relaxed 96 more starts. DFT relaxed 2 of the proposed structures.", "known_errors": ["Against 9 binding energies of H, O and small molecules on Ru, Rh and Ir, derived from measurements, the mean absolute error was 0.33 eV (29% of the mean size) in rev-vdW-DF2, 0.49 (43%) in r²SCAN+rVV10, 0.33 (29%) in optB88-vdW and 0.29 (25%) in RPBE. In rev-vdW-DF2, all of them were too strong. RPBE's error is mostly that of NH₃ and two alkanes, which it binds too weakly or not at all. In rev-vdW-DF2, 7 differences between them of over 0.2 eV (0.61 on average) were 25% off, and 100% had the right sign. So rev-vdW-DF2 missed our pass mark (0.2 eV and 25%, with differences under 50% off and 85% right in sign). Trends between faces are barely tested. No measured case had a halogen, a precursor or a large ligand, or was on Mo or a compound.", "A random 75 early fragments were searched again, about three times as hard and from another seed. In rev-vdW-DF2 that found a state over 0.1 eV lower (3% of a mean formation energy) in 6 of them, by at most 0.8 eV. The larger ones among them had had about 50 to 65 starts on PET-MAD, where later ones have 112."], "formation_energy_eV": {"reaction": "CH4(g) + PH3(g) → PCH3* + 2 H2(g)", "rev-vdW-DF2": -0.82, "r²SCAN+rVV10": -0.9, "optB88-vdW": -0.87, "RPBE": -0.38, "range": "0.52 eV, 70% of their mean size (0.08 eV without RPBE)", "signs": "agree"}, "in_rev-vdW-DF2": {"bonded": "P to 3 Al", "bonds_to_the_slab_Å": {"P5–Al(s)": [2.38, 2.38, 2.46]}, "own_bonds_Å": {"C1–H2": 1.1, "C1–H3": 1.1, "C1–H4": 1.1, "C1–P5": 1.86}, "bader_charge_e": -1.39, "bader_charges_e": {"C1": -0.43, "H2": 0.03, "H3": 0.03, "H4": 0.03, "P5": -1.06}, "work_function_eV": {"clean": 4.06, "with_it": 3.77}, "largest_move_of_a_slab_atom_Å": 0.46, "wavenumbers_cm-1": "73 84 125 212 246 252 665 838 844 1250 1406 1409 2947 3037 3038", "poses_and_their_eV_above_it_on_the_structures_mesh": [["P to 3 Al", 0.0], ["P to 4 Al", 0.47]], "structure_Å": "C1 0.00 0.00 3.44; H2 0.77 -0.77 3.58; H3 0.33 0.93 3.92; H4 -0.94 -0.33 3.91; P5 -0.28 0.30 1.63; Al(s) -1.75 1.76 0.29; Al(s) -0.98 -1.44 0.16; Al(s) 1.45 1.00 0.17"}, "run_times": ["a search for a fragment's poses with the learned potential PET-MAD (93 atoms): 243 s on 16 vCPUs (AMD EPYC).", "relaxations with a learned potential, and not DFT (93 atoms): 14 s on one shared H100.", "rev-vdW-DF2 relaxation of a slab, 3 runs (88 to 93 atoms): 45 to 175 s each on 16 vCPUs (AMD EPYC).", "rev-vdW-DF2 single point on a slab, with a search for lower electronic states, 3 runs (88 to 93 atoms): 29 to 364 s each on 16 vCPUs (AMD EPYC).", "r²SCAN+rVV10 single point on a slab, with a search for lower electronic states, 2 runs (88 to 93 atoms): 112 to 170 s each on 16 vCPUs (AMD EPYC).", "optB88-vdW single point on a slab, with a search for lower electronic states, 2 runs (88 to 93 atoms): 32 to 62 s each on 16 vCPUs (AMD EPYC).", "RPBE single point on a slab, with a search for lower electronic states, 2 runs (88 to 93 atoms): 34 to 39 s each on 16 vCPUs (AMD EPYC).", "rev-vdW-DF2 force constants of an adsorbate by finite differences in the DFT code (93 atoms): 1,135 s on 16 vCPUs (AMD EPYC)."]}